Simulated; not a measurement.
{"title": "I• breaking the Ge–Ge back bond of (*Ge)₂GeI₂, on Ge(100)-(2×1), with one H on each dimer atom (after 1 HI)", "sort": "a radical's attack on a back bond", "process": "chemical etching, by neutral molecules or atoms in a vacuum, with no ions, light or solvent", "equation": "(*Ge)₂GeI₂ + I(g) → (*Ge)GeI₃ + *Ge•", "notation": "A star marks an atom that is bound to the rest of the solid, a dot a dangling bond, and (g) one molecule or atom in the gas.", "surface": "Ge(100)-(2×1), with one H on each dimer atom. On the reacting Ge atom, I took the place of H. The surface had already been through (*Ge)₂(*GeH)GeI + HI(g) → (*Ge)₂GeI₂ + *GeH₂. Each earlier step gave the lowest such product that a search found, whatever its barrier.", "molecules": ["I, iodine atom"], "series": [{"series": "A radical breaks one of a surface atom's bonds (the etchant: I; the atom's end groups: I₂; the atom's bonds to the solid: 2; the atom that the radical attacks: the reacting one; the earlier steps: 1 × HI; the kind of bond: one to the solid)", "what_changes": "the surface and its site, and where an atom has unlike bonds the one that breaks", "here": "Ge(100)-(2×1), with one H on each dimer atom; site 1; (*Ge)₂GeI₂; bond to *Ge (a back bond)"}, {"series": "A radical breaks one of a surface atom's bonds (the etchant: I; the surface: Ge(100)-(2×1), with one H on each dimer atom; the site: 1; the atom's end groups at first: I; the atom that the radical attacks: the reacting one; the kind of bond: one to the solid; the earlier steps' gas: HI)", "what_changes": "the number of earlier steps on that atom, and where an atom has unlike bonds the one that breaks", "here": "1, (*Ge)₂GeI₂, bond to *Ge (a back bond)"}, {"series": "A radical breaks one of a surface atom's bonds (the etchant: X; the surface: Ge(100)-(2×1), with one H on each dimer atom; the site: 1; the bond: to *Ge (a back bond); the atom's end groups: X₂; the atom's bonds to the solid: 2; the atom that the radical attacks: the reacting one; the earlier steps: 1 × HX)", "what_changes": "the halogen X", "here": "I"}], "method": {"slab": "The slab was cut from the bulk crystal, with 7 atomic layers and an H-capped back. The lowest 2 layers and their H are held. For this record DFT relaxed all but the 32 held atoms of the slab's 82 (Ge₅₆H₂₄I₂), in a periodic cell of 11.31 by 11.31 Å at 90° (1.28 nm²) that is 27.5 Å high.", "dft": "Plane-wave PAW DFT, with a cutoff of 510 eV (around which the plane waves fade out), a 2×2 mesh of k-points shifted from Γ by 0.5 and 0.5 of a step, Gaussian smearing of 0.01 eV and a dipole correction. Each gas is one molecule in a box, at the same cutoff. Structures were converged on r²SCAN+rVV10's own forces, to 0.03 eV/Å unless a doubt says otherwise, by our optimiser, in which a learned potential only chooses the next point. Each energy is then a single point with a search for lower electronic states, magnetic ones included. The values in HSE06-D3(BJ), rev-vdW-DF2 and RPBE are such single points on r²SCAN+rVV10's structures, and not those methods' own minima or saddles. RPBE has no dispersion term, so can put a state that dispersion binds, as it does a large adsorbed molecule, far too high.", "search": "Paths were searched with the potential PET-MAD (PET-MAD-S 1.6, learned from r²SCAN without spin), with D3(BJ) added. From 2 choices of reacting atoms it relaxed 96 poses with the bonds half made, tried to climb from 2 of them to saddles, and drove the bonds from 10 other starts, and found 5 paths, repeats included. The lowest paths, if any, were then tried in DFT. Each saddle has a negative curvature in DFT, and was followed down on both sides. A lower path, or another reaction altogether, may exist. Any barrier between the gas and the path's start wasn't searched for in DFT. Beside those counts, a second search from 22 new starts, with another learned potential, offered DFT one further path. Paths that begin after some other reaction were refused. The lowest product was also sought by a second search, from new starts. Products with no other broken bond were also sought from every side of the bond. DFT's best path from those searches began with the radical already bound, with its top at -0.75 eV from the reactants apart in r²SCAN+rVV10. In a further try DFT led the etchant to the bond along 5 open lines, which PET-MAD had helped to choose. On a line, one of the etchant's atoms was held near points 0.2 Å apart while the rest relaxed roughly, and was then let go. Saddles were sought freely from the humps of any line that ended as asked. Of 5 starts, 5 gave the step's new bonds with no other change, and none took the etchant to another atom or bond. The path that is given came from that try.", "clusters": "A value “on a cluster” is the slab's in HSE06-D3(BJ), plus the named method's less HSE06-D3(BJ)'s on H12Ge6I3, which is cut from each structure around the reacting atoms, with H on its 11 cut bonds. A gas is its own cluster. Those runs are the DFT code's, all-electron and scalar-relativistic, with the functionals in x2c-TZVPPall with added diffuse functions, and with no counterpoise correction. Whatever the cluster leaves out, such as most of a molecule's binding by dispersion, stays the hybrid's. As a test of the cut, the change from r²SCAN+rVV10 to HSE06-D3(BJ) in the reaction energy differs by 0.03 eV between cluster and slab, or 3% of that value.", "zero_point_terms": "They are harmonic, from the vibrations of 10 atoms at and around the reacting bonds, with all the others held.", "warnings": "The optimiser's points go through the program's interface for dynamics, which can warn of a trajectory's energy whenever the search jumps to an unrelated structure. A real change of electronic state at a given structure shows against its single point, and is then listed as a doubt."}, "known_errors": ["For five abstractions of H from silanes and germane by H or Br atoms in the gas, whose measured activation energies are 0.03 to 0.22 eV, r²SCAN+rVV10 and HSE06-D3(BJ) gave no barrier, and CCSD(T) on r²SCAN+rVV10's paths was 67% too low, so all missed our mark. The highest step of one atom's removal didn't predict the measured activation energies of eight whole etches of Si and SiO₂, and missed our mark. Three of those, all by halogens or their atoms, had a stage for which no path to a stable product was found, and the other five were off by 0.8 eV on average (about 80%).", "In a random 44 steps with a whole barrier, a harder search from another seed moved that by a mean 0.04 eV (3%), and lowered no highest saddle by over 0.05 eV, but in two it found only a barrier 0.3 or 0.5 eV (5 or 48%) higher. Of eight with a partial or stray path, it lowered one by 1.05 eV (75% of those barriers' mean). Of 11 with no barrier, it gave a saddle in one. ", "Energies are electronic ones, extrapolated to no smearing, with no zero-point, thermal or entropy terms and no spin–orbit coupling. They hold for this slab and coverage, and the slab's size wasn't varied for this case.", "A surface that earlier steps prepared may not be in its lowest form. ", "A radical's barrier depends on the side from which it comes, and even a harder search can miss the best side. "], "doubts": ["Semilocal DFT spreads an unpaired electron too widely, which usually lowers a radical's barriers, and can remove them.", "Spin–orbit coupling is left out. It lowers a free halogen atom more than a bound one, so energies from the gas are too low, slightly for Cl and most for I.", "Some of these results are doubtful; see the notes after them."], "reacting_bonds": {"mechanism_searched": "The radical binds to the reacting Ge atom, and the bond parts. An attack on the bond's other atom is another step.", "site_and_mechanism": "directly", "bonds_to_form": ["Ge49–I83"], "bonds_to_break": ["Ge49–Ge42"]}, "outcome": "Two saddles were found on the path. A free etchant may well be drawn to another atom first.", "values": [{"quantity": "barrier", "definition": "The energy of saddle 2 less that of intermediate 1. It's the path's largest rise from a minimum to a later saddle. Each method takes its own largest such value, among the sound states that it calculated, so in HSE06-D3(BJ) and RPBE it's from the path's start to saddle 1.", "eV": {"r²SCAN+rVV10": 0.12, "HSE06-D3(BJ)": 0.15, "rev-vdW-DF2": 0.15, "RPBE": 0.04, "ωB97M-V on a cluster": null}, "agreement": "The slab's 3 methods with dispersion span 0.03 eV, or 25% of r²SCAN+rVV10's value.", "zero_point_term_to_add_eV": {"r²SCAN+rVV10": 0.0}}, {"quantity": "saddle's energy from the gas", "definition": "The energy of saddle 1 less that of the reactants apart. It's negative where the saddle lies below the gas's level.", "eV": {"r²SCAN+rVV10": -0.62, "HSE06-D3(BJ)": -0.61, "rev-vdW-DF2": -0.82, "RPBE": -0.14, "ωB97M-V on a cluster": -0.46}, "agreement": "The slab's 3 methods with dispersion agree on the sign, and span 0.21 eV, or 34% of r²SCAN+rVV10's value. RPBE, without dispersion, has the same sign as r²SCAN+rVV10.", "zero_point_term_to_add_eV": {"r²SCAN+rVV10": 0.0}}, {"quantity": "reverse barrier", "definition": "The energy of saddle 1 less that of the path's end. It's the largest such rise on the way back from the path's end. Each method takes its own largest such value, among the sound states that it calculated, so in rev-vdW-DF2 it's from intermediate 1 to saddle 1.", "eV": {"r²SCAN+rVV10": 0.29, "HSE06-D3(BJ)": 0.31, "rev-vdW-DF2": 0.33, "RPBE": 0.47, "ωB97M-V on a cluster": 0.27}, "agreement": "The slab's 3 methods with dispersion span 0.04 eV, or 14% of r²SCAN+rVV10's value.", "zero_point_term_to_add_eV": {"r²SCAN+rVV10": -0.01}}, {"quantity": "largest rise", "definition": "Each method's own largest rise from one state to a later one, between the reactants and the products, among the states that it calculated. In r²SCAN+rVV10 it's from intermediate 1 to saddle 2.", "eV": {"r²SCAN+rVV10": 0.12, "HSE06-D3(BJ)": 0.15, "rev-vdW-DF2": 0.15, "RPBE": 0.04, "ωB97M-V on a cluster": null}, "agreement": "The slab's 3 methods with dispersion span 0.03 eV, or 25% of r²SCAN+rVV10's value.", "zero_point_term_to_add_eV": {"r²SCAN+rVV10": 0.0}}, {"quantity": "adsorption energy", "definition": "The energy of the path's start less that of the reactants apart. It's negative where the gas binds, before it reacts. Only places near the reacting sites were searched.", "eV": {"r²SCAN+rVV10": -0.69, "HSE06-D3(BJ)": -0.76, "rev-vdW-DF2": -0.74, "RPBE": -0.18, "ωB97M-V on a cluster": -0.57}, "agreement": "The slab's 3 methods with dispersion agree on the sign, and span 0.07 eV, or 10% of r²SCAN+rVV10's value. RPBE, without dispersion, has the same sign as r²SCAN+rVV10.", "zero_point_term_to_add_eV": {"r²SCAN+rVV10": 0.01}}, {"quantity": "reaction energy", "definition": "The energy of the path's end less that of the reactants apart. It's negative where the step releases energy. The product is the minimum in which this path ends, and may not be the lowest.", "eV": {"r²SCAN+rVV10": -0.92, "HSE06-D3(BJ)": -0.92, "rev-vdW-DF2": -1.02, "RPBE": -0.61, "ωB97M-V on a cluster": -0.73}, "agreement": "The slab's 3 methods with dispersion agree on the sign, and span 0.10 eV, or 11% of r²SCAN+rVV10's value. RPBE, without dispersion, has the same sign as r²SCAN+rVV10.", "zero_point_term_to_add_eV": {"r²SCAN+rVV10": 0.01}}], "notes": ["A separate search over sites and conformers found no product of this equation alone that lies more than 0.05 eV below this path's.", "ωB97M-V on a cluster gave no energy for intermediate 1 and saddle 2. A closed shell or a doublet on the cluster can't stand for the slab's spin."], "states": {"about": "All of these are r²SCAN+rVV10's, unless a key names another method. An atom's number is its place in the cell, and a bonded neighbour is any atom within about 1.3 times the sum of the covalent radii, which at a saddle can be a mere contact. Energies count from the surface before the step, with any arriving gas far away. An imaginary wavenumber is from DFT's curvature along a direction that the optimiser's model gave, so its size is a lower limit. Stiff vibrations are the harmonic ones above 1300 cm⁻¹, of the atoms around the reacting bonds alone. Bader's charges are left out where their basins were doubtful, and on a slab with covalent bonds between like atoms, where their signs can mislead. Löwdin's are on another scale, and are too positive by the electrons that their orbitals miss, as their mean shows. Atoms' moments are Hirshfeld's. A slab's gap and edges are those of the whole thin slab at its k-points, surface states and underside included, so they aren't the material's own. Those points omit Γ, so they can overstate even the slab's gap, and serve only to compare states. The dipole is the whole cell's, and is positive where its positive end is on top.", "in_order": [{"state": "the surface before the step", "is": "a minimum", "lengths_Å": {"Ge49–Ge42": 2.46}, "stiff_vibrations_per_cm": [2067], "bonded_neighbours_Å": {"Ge42": "Ge50 2.45, Ge49 2.46, Ge34 2.46, Ge37 2.47", "Ge49": "Ge41 2.46, Ge42 2.46, I80 2.56, I81 2.57"}, "loewdin_charges_e": {"Ge42": 0.01, "Ge49": 0.22, "mean of all atoms": 0.03}, "gap_eV": {"r²SCAN+rVV10": 1.49, "HSE06-D3(BJ)": 1.89}, "band_edges_from_the_vacuum_eV": {"r²SCAN+rVV10": {"highest_filled": -5.19, "lowest_empty": -3.7}, "HSE06-D3(BJ)": {"highest_filled": -5.38, "lowest_empty": -3.48}}, "dipole_e_Å": -0.2}, {"state": "the arriving gas", "is": "an atom of I", "bonded_neighbours_Å": {"I83": "none"}, "loewdin_charges_e": {"I83": 0.01, "mean of all atoms": 0.01}, "moments_muB": {"molecule": 1.0, "I83": 1.0}}, {"state": "the path's start", "is": "a minimum", "energy_eV": -0.69, "lengths_Å": {"Ge49–I83": 3.99, "Ge49–Ge42": 2.47}, "stiff_vibrations_per_cm": [2088], "bonded_neighbours_Å": {"Ge42": "Ge50 2.45, Ge34 2.47, Ge49 2.47, Ge37 2.49", "Ge49": "Ge41 2.45, Ge42 2.47, I81 2.55, I80 2.63", "I83": "I80 3.21"}, "loewdin_charges_e": {"Ge42": 0.02, "Ge49": 0.22, "I83": -0.23, "mean of all atoms": 0.03}, "moments_muB": {"cell": 1.0, "I83": 0.61, "I80": 0.31}, "gap_eV": {"r²SCAN+rVV10": 0.39, "HSE06-D3(BJ)": 0.79}, "dipole_e_Å": -0.36, "other_bonds_since_the_reactants": "I80–I83 formed"}, {"state": "saddle 1", "is": "a saddle", "energy_eV": -0.62, "lengths_Å": {"Ge49–I83": 3.65, "Ge49–Ge42": 2.5}, "angles_deg": {"Ge42–Ge49–I83": 72}, "imaginary_wavenumber_per_cm": 40, "stiff_vibrations_per_cm": [2101], "bonded_neighbours_Å": {"Ge42": "Ge50 2.46, Ge34 2.47, Ge49 2.50, Ge37 2.51", "Ge49": "Ge41 2.46, Ge42 2.50, I81 2.55, I80 2.61", "I83": "none"}, "loewdin_charges_e": {"Ge42": 0.04, "Ge49": 0.23, "I83": -0.3, "mean of all atoms": 0.03}, "moments_muB": {"cell": 0.68, "I83": 0.4, "I80": 0.11}, "gap_eV": {"r²SCAN+rVV10": 0.01, "HSE06-D3(BJ)": 0.11}, "dipole_e_Å": -0.51}, {"state": "intermediate 1", "is": "a minimum", "energy_eV": -0.86, "lengths_Å": {"Ge49–I83": 2.72, "Ge49–Ge42": 2.66}, "stiff_vibrations_per_cm": [2105], "bonded_neighbours_Å": {"Ge42": "Ge37 2.47, Ge34 2.47, Ge50 2.47, Ge49 2.66", "Ge49": "I81 2.55, I83 2.72, I80 2.72, Ge41 2.66, Ge42 2.66", "I83": "Ge49 2.72"}, "loewdin_charges_e": {"Ge42": 0.03, "Ge49": 0.23, "I83": -0.15, "mean of all atoms": 0.03}, "gap_eV": {"r²SCAN+rVV10": 0.0, "HSE06-D3(BJ)": 0.0}, "dipole_e_Å": -0.49}, {"state": "saddle 2", "is": "a saddle", "energy_eV": -0.75, "lengths_Å": {"Ge49–I83": 2.61, "Ge49–Ge42": 3.35}, "angles_deg": {"Ge42–Ge49–I83": 71}, "imaginary_wavenumber_per_cm": 13, "stiff_vibrations_per_cm": [2080], "bonded_neighbours_Å": {"Ge42": "Ge50 2.45, Ge37 2.45, Ge34 2.47", "Ge49": "I81 2.56, I80 2.61, I83 2.61, Ge41 2.58", "I83": "Ge49 2.61"}, "loewdin_charges_e": {"Ge42": -0.01, "Ge49": 0.24, "I83": -0.04, "mean of all atoms": 0.03}, "moments_muB": {"cell": 1.0, "Ge42": 0.38}, "gap_eV": {"r²SCAN+rVV10": 0.3, "HSE06-D3(BJ)": 0.57}, "dipole_e_Å": -0.35}, {"state": "the path's end", "is": "a minimum", "energy_eV": -0.92, "lengths_Å": {"Ge49–I83": 2.58, "Ge49–Ge42": 3.98}, "stiff_vibrations_per_cm": [2070], "bonded_neighbours_Å": {"Ge42": "Ge50 2.43, Ge37 2.45, Ge34 2.45", "Ge49": "Ge41 2.56, I80 2.56, I81 2.58, I83 2.58", "I83": "Ge49 2.58"}, "loewdin_charges_e": {"Ge42": -0.01, "Ge49": 0.26, "I83": -0.03, "mean of all atoms": 0.03}, "moments_muB": {"cell": 1.0, "Ge42": 0.44}, "gap_eV": {"r²SCAN+rVV10": 0.63, "HSE06-D3(BJ)": 0.94}, "dipole_e_Å": -0.33}]}, "structures": {"about": "Positions in Å of the reacting groups and the atoms that hold them, with the vacuum along +z. The minima and saddles are r²SCAN+rVV10's. The slab is periodic in its plane, so two bonded atoms may be printed a cell apart.", "the path's start": "Ge34 5.63 8.56 12.70; Ge37 8.40 5.61 12.59; Ge41 4.28 4.11 13.96; Ge42 7.11 7.14 14.07; Ge49 5.68 5.57 15.34; Ge50 9.04 7.99 15.31; I80 3.74 6.26 16.96; I81 7.21 4.70 17.19; I83 5.64 8.72 17.78", "saddle 1": "Ge34 5.64 8.55 12.73; Ge37 8.38 5.62 12.61; Ge41 4.29 4.12 13.97; Ge42 7.08 7.13 14.14; Ge49 5.58 5.62 15.43; Ge50 9.06 7.98 15.33; I80 3.51 6.05 16.97; I81 7.13 4.68 17.22; I83 5.79 8.79 17.22", "saddle 2": "Ge34 5.66 8.47 12.73; Ge37 8.42 5.63 12.51; Ge41 4.20 4.19 14.07; Ge42 7.06 6.94 14.08; Ge49 4.88 5.51 16.18; Ge50 8.97 7.96 15.22; I80 2.50 5.47 17.25; I81 6.11 3.90 17.73; I83 5.53 7.85 17.12", "the path's end": "Ge34 5.65 8.49 12.68; Ge37 8.46 5.62 12.47; Ge41 4.20 4.12 14.13; Ge42 7.10 7.00 13.97; Ge49 4.67 5.07 16.46; Ge50 8.97 7.98 15.18; I80 2.30 5.35 17.40; I81 5.68 3.40 18.15; I83 5.68 7.36 17.07"}, "notes_on_the_results": {"doubts": ["In intermediate 1 the total moment doesn't fit the number of electrons, since levels are partly filled over the k-points. That is no true spin state of one reacting site.", "At saddle 1 none of the step's own bonds is clearly forming or breaking: each is either well beyond a bond's length or little changed by the unstable mode, in which I83 moves most. So it's either a very loose saddle or that of another motion on the way, such as a group's turning. Values that rest on it are this path's, and a better path may lie lower.", "The single point of saddle 2 has a force of 0.28 eV/Å, where the run that made its structure had 0.02.", "The program warned of the electronic state or energy of saddle 2 (changed spin)."]}, "run_times": ["r²SCAN+rVV10 relaxation, with the learned potential PET-MAD choosing the steps, 9 runs (80 to 83 atoms): 44 to 1,386 s each on 16 vCPUs (AMD EPYC, AMD EPYC 9755, Intel Xeon).", "r²SCAN+rVV10 single point, with a search for lower electronic states, 17 runs (80 to 83 atoms): 134 to 612 s each on 16 vCPUs (AMD EPYC, AMD EPYC 9755, Intel Xeon, Intel Xeon 6975P-C).", "search for the lowest product with the learned potential PET-MAD and D3(BJ), 2 runs (82 to 83 atoms): 136 to 167 s each on 16 vCPUs (Intel Xeon).", "r²SCAN+rVV10 relaxation of a molecule in the DFT code, with the learned potential PET-MAD choosing the steps, 2 runs (1 to 2 atoms): 13 to 49 s each on 8 vCPUs (AMD EPYC).", "r²SCAN+rVV10 single point of a molecule in the DFT code, with a search for lower electronic states, 2 runs (1 to 2 atoms): 13 to 74 s each on 8 vCPUs (AMD EPYC).", "relaxations with the learned potential PET-MAD and D3(BJ) (82 atoms): 141 s on 8 vCPUs (AMD EPYC).", "search for the step's paths with the learned potential PET-MAD and D3(BJ) (83 atoms): 796 s on 16 vCPUs (AMD EPYC).", "starts for a second search with the learned potential PET-MAD and D3(BJ) (83 atoms): 178 s on 8 vCPUs (AMD EPYC).", "searches for saddles and their ends with a learned potential, and not DFT (83 atoms): 11 s on one shared H100.", "single points on a second search's paths with the learned potential PET-MAD and D3(BJ) (83 atoms): 63 s on 4 vCPUs (AMD EPYC).", "r²SCAN+rVV10 search for saddles and their ends in the DFT code, with the learned potential PET-MAD choosing the steps, 2 runs (83 atoms): 5,206 to 9,532 s each on 16 vCPUs (Intel Xeon).", "first guesses at the step's saddles with the learned potential PET-MAD and D3(BJ) (83 atoms): 170 s on 16 vCPUs (AMD EPYC).", "relaxations with a learned potential, and not DFT (83 atoms): 16 s on one shared H100.", "checks of the proposed structures with the learned potential PET-MAD and D3(BJ) (83 atoms): 15 s on 8 vCPUs (AMD EPYC).", "rev-vdW-DF2 single point of a molecule in the DFT code, with a search for lower electronic states (1 atoms): 57 s on 8 vCPUs (AMD EPYC).", "RPBE single point of a molecule in the DFT code, with a search for lower electronic states (1 atoms): 26 s on 8 vCPUs (AMD EPYC).", "HSE06-D3(BJ) single point of a molecule in the DFT code, with a search for lower electronic states (1 atoms): 38 s on 8 vCPUs (AMD EPYC).", "rev-vdW-DF2 single point, with a search for lower electronic states, 2 runs (82 to 83 atoms): 89 to 297 s each on 16 vCPUs (AMD EPYC, Intel Xeon).", "RPBE single point, with a search for lower electronic states, 2 runs (82 to 83 atoms): 70 to 393 s each on 16 vCPUs (AMD EPYC, Intel Xeon).", "HSE06-D3(BJ) single point, with a search for lower electronic states, 2 runs (82 to 83 atoms): 26 to 29 s each on one H100.", "rev-vdW-DF2 single points on 3 structures in the DFT code, with a search for lower electronic states (83 atoms): 932 s on 16 vCPUs (Intel Xeon).", "RPBE single points on 3 structures in the DFT code, with a search for lower electronic states (83 atoms): 542 s on 16 vCPUs (Intel Xeon).", "HSE06-D3(BJ) single points on 3 structures in the DFT code, with a search for lower electronic states (83 atoms): 83 s on one H100.", "r²SCAN+rVV10 force constants by finite differences in the DFT code, 11 runs (82 to 83 atoms): 1,260 to 5,060 s each on 16 vCPUs (AMD EPYC, AMD EPYC 9755, Intel Xeon, Intel Xeon 6975P-C).", "r²SCAN+rVV10 force constants by finite differences in the DFT code (1 atoms): 93 s on 8 vCPUs (AMD EPYC).", "search for open lines to the bond with the learned potential PET-MAD and D3(BJ) (83 atoms): 362 s on 16 vCPUs (AMD EPYC).", "r²SCAN+rVV10 search for a direct attack in the DFT code, with the learned potential PET-MAD choosing the steps, 5 runs (83 atoms): 2,518 to 12,304 s each on 16 vCPUs (AMD EPYC, Intel Xeon).", "search for an intact product with the learned potential PET-MAD and D3(BJ) (83 atoms): 333 s on 16 vCPUs (AMD EPYC).", "rev-vdW-DF2 single points on 5 structures in the DFT code, with a search for lower electronic states (83 atoms): 1,254 s on 16 vCPUs (AMD EPYC 9755).", "RPBE single points on 5 structures in the DFT code, with a search for lower electronic states (83 atoms): 610 s on 16 vCPUs (AMD EPYC).", "HSE06-D3(BJ) single points on 5 structures in the DFT code, with a search for lower electronic states (83 atoms): 143 s on one H100.", "single points of a molecule or a capped cluster in HSE06-D3(BJ), ωB97M-V, r²SCAN+rVV10, in a triple-zeta basis, in the DFT code, 5 runs (1 to 21 atoms): 7 to 196 s each on 8 vCPUs (AMD EPYC, AMD EPYC 9755, Intel Xeon Platinum 8488C)."]}